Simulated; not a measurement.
{"formula": "NdPdSb", "space_group": "P6_3/mmc", "property": "Mössbauer parameters", "of": {"nucleus": "121Sb"}, "method": {"name": "r²SCAN", "program": "our DFT code", "known_error": "In our tests its isomer shifts missed 16 measured ones by 0.5 mm/s on average, and its quadrupole couplings missed 83 measured ones of various elements, three of them Sb's, by 10% in the median."}, "notes": ["The parameters are for atoms at rest. Velocities are for the γ ray of 37.13 keV. The coupling is eQVzz, for the ground level's tabulated quadrupole moment Q of −543 mb (Stone, IAEA, INDC(NDS)-0833, 2021).", "The isomer shift is against InSb, from the density at the nucleus by a straight line that is fitted to the measured shifts of 16 sites. In our tests that line put InSb itself at +0.47 mm/s, and not at zero. How well it ranks similar crystals hasn't been tested. Any hyperfine field from the 4f moments of Nd is left out.", "Spin–orbit coupling is left out, which can move the gradients at and beside Sb. In our tests it moved some heavy elements' by next to nothing, and Bi's in Bi₂Se₃ by over half.", "The remaining notes are on the crystal's structure and ground state.", "A real form can lie above another if it is made at high pressure or temperature. DFT can also misrank two forms, as r²SCAN puts rutile above anatase, and hcp Co above bcc.", "Nd is calculated as trivalent, with its 4f electrons held in the core, so their moment and levels are left out. Its PAW file is pslibrary's, regenerated with an added f projector that was set by agreement with VASP.", "The ground state's values with spin–orbit coupling are our DFT code's without it, plus the changes that VASP finds in r²SCAN, since our DFT code can't add it with our PAW files that hold 4f electrons in the core."], "values": {"sites": {"Sb": {"isomer_shift_mm_per_s": 2.17, "quadrupole_coupling_mm_per_s": 3.38, "Vzz_1e21_V_per_m2": -7.71, "asymmetry": 0, "Vzz_axis": "along c"}}}, "structure": {"cell": {"a": 4.584, "c": 8.05}, "sites": [["Nd", "2a", 0, 0, 0], ["Pd", "2c", "1/3", "2/3", 0.25], ["Sb", "2d", "1/3", "2/3", 0.75]], "relaxed_in": "r²SCAN", "starting_structure": "a calculated one from the Materials Project"}, "ground_state": {"method": "r²SCAN", "program": "our DFT code", "energy_above_hull_meV_per_atom": 37, "magnetic_order_without_4f_moments": "none"}, "notes_on_the_results": {"notes": ["By Löwdin's projections, Sb's valence shell holds 1.50 s and 3.87 p electrons, of which the p orbital along the axis of Vzz holds 1.37 electrons, and the two across it 1.25 each on average. These counts move charge from anions to cations, so they compare only between sites with like neighbours, and to about 0.03 electron. In our tests an imbalance of under 0.2 electron followed the gradient poorly. In a few test crystals an s electron was worth about −19 mm/s of shift, and a p electron +1.", "The remaining notes are on the crystal's structure and ground state.", "The crystal lies 37 meV per atom above another structure of this formula, one built by analogy with a form of YPdSb, in space group F-43m."]}, "run_times": {"this_property": ["Our DFT code, r²SCAN single point with electric field gradients, 2 runs (6 atoms): 24 s (1,568 k-points) and 41 s (3,240 k-points) on 4 vCPUs (AMD EPYC).", "Our DFT code, r²SCAN single point (6 atoms, 726 k-points): 20 s on 4 vCPUs (AMD EPYC).", "Together these used 5.7 vCPU-minutes."]}}